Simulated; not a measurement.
{"material": "amorphous Zr₀.₉Er₀.₁O₁.₉₅ on 4H-SiC", "family": "amorphous insulators on GaN and silicon carbide", "design": {"channel": "4H-SiC", "host": "Zr", "guest": "Er", "share": 0.1, "nitrogen": 0}, "what": "one cell of amorphous Zr₀.₉Er₀.₁O₁.₉₅", "formula": "Er4Zr31O68", "method": "Quenched from the melt with the learned potential PET-MAD, which also gave the vibrations, and relaxed with its cell in r²SCAN (our DFT code). The gap with vibrations is from one snapshot, so its difference from the gap at rest is noisy. A gap is at Γ. It passes over one filled level for every 20 anions, and up to as many empty ones that are spread over fewer than ten atoms. The optical permittivity is from r²SCAN in VASP.", "check_against_measurements": {"summary": "Barriers for holes were compared with 18 photoemission values from three groups, mostly of simple oxides on GaN. A change of insulator within one group's values was 0.63 eV off, against 1.03 eV for predicting no change, but among the metal oxides alone it was hardly better than predicting no change. Barriers for electrons failed the same check (1.6 eV off, no better than no change), and oxynitrides, the interface's own dipole and the other properties are unchecked.", "properties": {"barrier for holes": {"bar": "missed, with an error in a change of 0.63 eV, where 0.5 was allowed and predicting no change gives 1.03", "least_change_taken_as_resolved": "0.65 eV"}}, "failed": {"barrier for electrons": "an error in a change of 1.63 eV, against a bar of 0.50 and 1.60 for predicting no change"}}, "known_limit": "Against 12 measured cases on GaN and SiC, ten of this method's conduction edges were within about 0.8 eV, as often high as low. MgO's was about 3 eV too low, and that of an oxide of Al and Ti 1.5 eV too high. So a change in the barrier for electrons between insulators was no better than predicting none. Where our DFT code holds a lanthanide's 4f shell in the core, it uses pslibrary's PAW files with an added f projector. That projector was set by agreement with VASP, so a repeat in VASP isn't wholly independent.", "caveats": ["The learned potential treated Er as Y. DFT has Er with its 4f shell in the core, so the edges leave out any 4f levels.", "By our own rule, a cell is partly crystallised if its cations' strongest Bragg peak is over half a perfect crystal's. Glassy ones have 0.15 to 0.4 of it, and some lie between.", "The hybrid's gaps of these glasses can miss those of real films by about 2 eV either way. Silica's is 9.9 eV against a measured 8.9 (Afanas'ev and Stesmans, 2000), and MgO's barriers on GaN are 2.3 eV for holes and 0.1 for electrons, against a measured 1.2 and 2.8 (Supardan and colleagues, 2019)."], "quench_ps": 13.8, "partly_crystallised": false, "density_g_cm3": 5.639, "optical_permittivity_zz": 4.392, "gap_ev": {"r2scan": 4.25, "hse06": 5.342, "dielectric_dependent_pbe0": 5.895, "dielectric_dependent_pbe0_with_vibrations": 5.472}, "cations": {"Er": {"anions_around": 6.75, "median_bond_angstrom": 2.255}, "Zr": {"anions_around": 6.484, "median_bond_angstrom": 2.137}}, "largest_force_left_ev_angstrom": 0.047, "structure_from_learned_potential": {"lattice_angstrom": [[11.088, 0.0, 0.0], [0.0, 11.088, 0.0], [0.0, 0.0, 11.088]], "sites_fractional": [["O", 0.2009, 0.3593, 0.7184], ["Zr", 0.5131, 0.2209, 0.9808], ["Zr", 0.6679, 0.9785, 0.8673], ["O", 0.1412, 0.6716, 0.2214], ["Zr", 0.8408, 0.761, 0.756], ["O", 0.1398, 0.6405, 0.4966], ["O", 0.3069, 0.8471, 0.8532], ["Zr", 0.8098, 0.2309, 0.7756], ["O", 0.1085, 0.2445, 0.4785], ["O", 0.8608, 0.1451, 0.3526], ["Zr", 0.6593, 0.4914, 0.9229], ["O", 0.2185, 0.088, 0.8183], ["O", 0.2043, 0.1676, 0.0449], ["O", 0.0736, 0.4387, 0.2414], ["Zr", 0.3254, 0.9538, 0.6885], ["Zr", 0.2355, 0.992, 0.9847], ["O", 0.1246, 0.4256, 0.9809], ["O", 0.7887, 0.5923, 0.8192], ["Zr", 0.6126, 0.8308, 0.5602], ["O", 0.4665, 0.1806, 0.1689], ["O", 0.3457, 0.2439, 0.3797], ["Zr", 0.4128, 0.729, 0.9661], ["O", 0.5587, 0.8537, 0.9604], ["O", 0.9486, 0.1699, 0.6305], ["O", 0.5001, 0.5845, 0.8954], ["O", 0.729, 0.1676, 0.615], ["O", 0.342, 0.6855, 0.3703], ["O", 0.6377, 0.0424, 0.2661], ["O", 0.5733, 0.2163, 0.4354], ["O", 0.6208, 0.4358, 0.749], ["Zr", 0.9881, 0.3056, 0.332], ["Zr", 0.0307, 0.0512, 0.7625], ["Zr", 0.7447, 0.1638, 0.1861], ["O", 0.8496, 0.5792, 0.307], ["O", 0.5808, 0.0019, 0.5097], ["O", 0.2096, 0.8092, 0.6487], ["O", 0.0071, 0.9974, 0.4332], ["Zr", 0.5042, 0.6618, 0.2845], ["O", 0.8064, 0.8491, 0.915], ["Zr", 0.5477, 0.1468, 0.6343], ["O", 0.7426, 0.685, 0.6126], ["O", 0.4185, 0.5222, 0.5477], ["O", 0.4345, 0.8059, 0.6041], ["O", 0.7731, 0.8925, 0.457], ["O", 0.1078, 0.1678, 0.272], ["Zr", 0.9902, 0.0144, 0.2467], ["Er", 0.4018, 0.4501, 0.7407], ["O", 0.1958, 0.8848, 0.4143], ["O", 0.2438, 0.6446, 0.9611], ["Zr", 0.8382, 0.0513, 0.5144], ["Zr", 0.7234, 0.4905, 0.2059], ["O", 0.7011, 0.8875, 0.7123], ["Zr", 0.7448, 0.5049, 0.6375], ["Zr", 0.7864, 0.7576, 0.3289], ["O", 0.0762, 0.9113, 0.888], ["Zr", 0.2016, 0.0873, 0.4446], ["O", 0.0217, 0.2393, 0.8255], ["O", 0.2703, 0.6018, 0.7267], ["Zr", 0.2915, 0.231, 0.2059], ["Zr", 0.4824, 0.0777, 0.3685], ["O", 0.1505, 0.0194, 0.6154], ["O", 0.009, 0.669, 0.9237], ["O", 0.3659, 0.0641, 0.5359], ["O", 0.5503, 0.4824, 0.2938], ["Zr", 0.2773, 0.8297, 0.2619], ["Zr", 0.1948, 0.2771, 0.8914], ["O", 0.3908, 0.651, 0.1347], ["O", 0.4112, 0.0682, 0.9738], ["Er", 0.9404, 0.4801, 0.9131], ["O", 0.309, 0.0361, 0.2858], ["Zr", 0.0361, 0.5877, 0.3608], ["Zr", 0.0491, 0.3298, 0.6253], ["O", 0.9312, 0.9286, 0.6497], ["Er", 0.5139, 0.9672, 0.1168], ["Zr", 0.4978, 0.3797, 0.4519], ["Zr", 0.3116, 0.6706, 0.5536], ["O", 0.6071, 0.3717, 0.0578], ["O", 0.7957, 0.5358, 0.048], ["O", 0.7922, 0.3485, 0.9085], ["O", 0.666, 0.6804, 0.1951], ["Zr", 0.1575, 0.7194, 0.8112], ["O", 0.4628, 0.8615, 0.2818], ["O", 0.6191, 0.7181, 0.418], ["Zr", 0.2128, 0.5374, 0.1102], ["O", 0.8176, 0.3344, 0.2346], ["O", 0.6559, 0.0914, 0.0315], ["O", 0.892, 0.0966, 0.1215], ["O", 0.4554, 0.2991, 0.6219], ["Er", 0.9592, 0.8223, 0.0319], ["O", 0.6221, 0.1771, 0.8199], ["O", 0.8757, 0.865, 0.2103], ["O", 0.3804, 0.3164, 0.8945], ["O", 0.8942, 0.4069, 0.6984], ["O", 0.4921, 0.0067, 0.7433], ["O", 0.955, 0.7463, 0.4136], ["O", 0.0055, 0.7143, 0.6914], ["Zr", 0.0576, 0.8353, 0.539], ["O", 0.312, 0.4007, 0.1592], ["O", 0.8464, 0.0679, 0.8372], ["O", 0.6652, 0.4338, 0.5002], ["O", 0.9828, 0.4316, 0.468], ["O", 0.113, 0.9303, 0.1372], ["O", 0.3346, 0.8712, 0.0834]]}, "structure_after_r2scan": {"lattice_angstrom": [[10.868, -0.231, 0.009], [-0.231, 11.011, 0.01], [0.009, 0.01, 11.289]], "sites_fractional": [["O", 0.2034, 0.3584, 0.7235], ["Zr", 0.5175, 0.2259, 0.9768], ["Zr", 0.6642, 0.9781, 0.8689], ["O", 0.1382, 0.6722, 0.2194], ["Zr", 0.8407, 0.7673, 0.7597], ["O", 0.1326, 0.6327, 0.5002], ["O", 0.3047, 0.8485, 0.8508], ["Zr", 0.8155, 0.2337, 0.7805], ["O", 0.1177, 0.2498, 0.4779], ["O", 0.8601, 0.1449, 0.3555], ["Zr", 0.6569, 0.5029, 0.9189], ["O", 0.2157, 0.0927, 0.8215], ["O", 0.2058, 0.1657, 0.0469], ["O", 0.0754, 0.4374, 0.2434], ["Zr", 0.3276, 0.9519, 0.6857], ["Zr", 0.2314, 0.9911, 0.9829], ["O", 0.1182, 0.4231, 0.9826], ["O", 0.7918, 0.5933, 0.8162], ["Zr", 0.62, 0.8266, 0.5588], ["O", 0.4752, 0.1871, 0.1608], ["O", 0.3505, 0.2423, 0.3795], ["Zr", 0.4087, 0.7294, 0.969], ["O", 0.5553, 0.8593, 0.9703], ["O", 0.9553, 0.1707, 0.6314], ["O", 0.4985, 0.5934, 0.891], ["O", 0.7354, 0.1846, 0.6185], ["O", 0.3343, 0.6815, 0.3694], ["O", 0.6365, 0.0389, 0.2656], ["O", 0.5796, 0.2203, 0.4401], ["O", 0.615, 0.4408, 0.75], ["Zr", 0.9918, 0.3, 0.334], ["Zr", 0.0305, 0.0525, 0.7623], ["Zr", 0.7508, 0.1599, 0.1839], ["O", 0.8473, 0.5744, 0.3043], ["O", 0.6071, 0.0089, 0.5164], ["O", 0.2096, 0.8072, 0.6432], ["O", 0.0056, 0.0018, 0.4388], ["Zr", 0.4977, 0.6563, 0.283], ["O", 0.8021, 0.8479, 0.9184], ["Zr", 0.5521, 0.1523, 0.6373], ["O", 0.7449, 0.6863, 0.6128], ["O", 0.4112, 0.519, 0.5482], ["O", 0.4358, 0.8099, 0.596], ["O", 0.7783, 0.8871, 0.455], ["O", 0.1161, 0.1614, 0.2776], ["Zr", 0.9918, 0.0042, 0.2523], ["Er", 0.3997, 0.4504, 0.738], ["O", 0.1911, 0.8889, 0.4089], ["O", 0.2374, 0.6421, 0.9598], ["Zr", 0.8318, 0.0551, 0.5156], ["Zr", 0.7167, 0.4851, 0.1961], ["O", 0.6929, 0.8795, 0.7193], ["Zr", 0.7487, 0.5056, 0.6402], ["Zr", 0.7846, 0.7495, 0.3286], ["O", 0.0685, 0.913, 0.8898], ["Zr", 0.2067, 0.0903, 0.4455], ["O", 0.0176, 0.2353, 0.8319], ["O", 0.2693, 0.6022, 0.7259], ["Zr", 0.2991, 0.2265, 0.2044], ["Zr", 0.4933, 0.0768, 0.3757], ["O", 0.1562, 0.0212, 0.6158], ["O", 0.0047, 0.6733, 0.9192], ["O", 0.3776, 0.0595, 0.5342], ["O", 0.5447, 0.4757, 0.2963], ["Zr", 0.274, 0.8281, 0.2606], ["Zr", 0.1934, 0.2775, 0.8965], ["O", 0.386, 0.6439, 0.132], ["O", 0.4124, 0.0703, 0.972], ["Er", 0.9392, 0.4831, 0.9141], ["O", 0.3235, 0.0336, 0.2845], ["Zr", 0.0335, 0.5857, 0.3586], ["Zr", 0.0538, 0.334, 0.6217], ["O", 0.9264, 0.929, 0.6499], ["Er", 0.5067, 0.9751, 0.1189], ["Zr", 0.4941, 0.3801, 0.4547], ["Zr", 0.3081, 0.6679, 0.5514], ["O", 0.603, 0.3869, 0.0558], ["O", 0.8004, 0.5438, 0.0448], ["O", 0.7864, 0.3532, 0.9072], ["O", 0.6634, 0.6726, 0.1956], ["Zr", 0.1569, 0.7181, 0.8082], ["O", 0.4643, 0.8506, 0.2712], ["O", 0.6139, 0.7123, 0.4178], ["Zr", 0.2101, 0.5344, 0.1115], ["O", 0.8164, 0.3326, 0.2282], ["O", 0.6599, 0.0952, 0.0319], ["O", 0.9034, 0.0956, 0.1295], ["O", 0.4521, 0.2977, 0.6235], ["Er", 0.9532, 0.8185, 0.0312], ["O", 0.624, 0.1787, 0.8215], ["O", 0.8719, 0.8583, 0.2074], ["O", 0.3836, 0.3208, 0.8935], ["O", 0.9017, 0.4096, 0.7025], ["O", 0.4945, 0.0077, 0.7438], ["O", 0.9584, 0.747, 0.4082], ["O", 0.003, 0.7167, 0.6899], ["Zr", 0.0528, 0.8367, 0.5394], ["O", 0.309, 0.3971, 0.1566], ["O", 0.8434, 0.0644, 0.8335], ["O", 0.6633, 0.4408, 0.5052], ["O", 0.9775, 0.4244, 0.4648], ["O", 0.1096, 0.9276, 0.1368], ["O", 0.3289, 0.8706, 0.0822]]}, "run_times": ["r²SCAN and HSE06 on the channel's crystal in our DFT code (8 atoms): 8 s on 16 vCPUs (Intel Xeon).", "melt, quench and vibrations of the glass with PET-MAD, 6 runs (103 atoms): 2,285 to 2,476 s each on 4 vCPUs (AMD EPYC).", "r²SCAN relaxation of the glass in our DFT code, 6 runs (103 atoms): 302 to 1,000 s each on 16 vCPUs (AMD EPYC, Intel Xeon).", "levels of the glass in our DFT code, once with HSE06 and twice with dielectric-dependent PBE0, 6 runs (103 atoms): 288 to 442 s each on 16 vCPUs (AMD EPYC, Intel Xeon).", "melt and quench of the insulator on the channel with PET-MAD, 10 runs (283 atoms): 792 to 1,653 s each on 16 vCPUs (AMD EPYC, Intel Xeon).", "r²SCAN relaxation of the stack in our DFT code, 10 runs (379 atoms): 238 to 551 s each on 16 vCPUs (AMD EPYC)."]}